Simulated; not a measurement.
{"formula": "MnPt3O6", "space_group": "Cmmm", "property": "magnetic ground state among collinear orders", "method": {"name": "r²SCAN+U (U = 1.7 eV on Mn)", "program": "dft", "known_error": "On oxides and halides with a U in our tests, it told rightly whether a magnet has a net moment or is an antiferromagnet in 158 of 184, missed measured ordered moments by 0.3 μB on average, and gave an order to 10 of 11 that really have none. Its competing phases and elements may have used one too. Put on one zero, their energies agreed within 0.13 meV per atom in nine of ten, but about one magnetic run in fifty ended in another state."}, "notes": ["The moments are spins alone, and a site's is that within a sphere whose radius is about 0.4 of its atom's shortest bond.", "The values with spin–orbit coupling rest on a further run, with no atom moved and the spins started along c. All the others leave it out.", "In our tests on oxides of divalent Mn or Ni, the gap in r²SCAN with a U was mostly too narrow, by up to 1.8 eV."], "caution": "Some of these results are doubtful; see the notes after them.", "structure": {"cell": {"a": 7.153, "b": 10.042, "c": 3.185}, "sites": [["Mn", "2a", 0, 0, 0], ["Pt", "2b", 0.5, 0, 0], ["Pt", "4f", 0.25, 0.25, 0.5], ["O", "4j", 0, 0.1534, 0.5], ["O", "8p", 0.2102, 0.372, 0]], "relaxed_in": "r²SCAN+U (U = 1.7 eV on Mn)", "starting_structure": "a calculated one from the Materials Project"}, "values": {"magnetic_order": "antiferromagnetic", "kind_of_order_is_decided_in_this_method": true, "net_moment_μB_per_formula_unit": 0.0, "site_moments_μB": {"Mn": [4.29, -4.29]}, "with_spin_orbit": {"sizes_of_spin_moments_μB": {"Mn": 4.29}}, "without_it_on_the_same_k_points": {"sizes_of_spin_moments_μB": {"Mn": 4.29}}, "list_of_orders": [{"order": "the ground state's order (spins opposed in all of the Mn–Mn pairs at 3.19 Å and all at 6.16 Å)", "energy_meV_per_magnetic_atom": -12.9}, {"order": "spins opposed in all of the Mn–Mn pairs at 3.19 Å and half at 6.16 Å", "energy_meV_per_magnetic_atom": -11.3}, {"order": "spins opposed in all of the Mn–Mn pairs at 3.19 Å and none at 6.16 Å", "energy_meV_per_magnetic_atom": -10.0}, {"order": "spins opposed in half of the Mn–Mn pairs at 3.19 Å and all at 6.16 Å", "energy_meV_per_magnetic_atom": -9.0}, {"order": "parallel spins", "energy_meV_per_magnetic_atom": 0}]}, "ground_state": {"method": "r²SCAN+U", "program": "dft", "energy_above_hull_meV_per_atom": 0}, "notes_on_the_results": {"notes": ["By their coarse meshes of k-points, the list's energies can be several meV off.", "Spins are opposed in all of the Mn–Mn pairs at 3.18 Å.", "This is the lowest state found from eight collinear starts. The list's distances and energies, per Mn, are from rougher runs with fewer k-points, on the structure relaxed from parallel spins. With the two compared states relaxed and with the full k-points, this state lies 13.0 meV per Mn below parallel spins. The list leaves out further states, from −5.4 up.", "The electrons with a U may settle in several states, and this is the lowest that a search found in this cell."]}}